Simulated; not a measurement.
{"material": "amorphous SiO₂/largely crystalline HfO₂ with an oxide layer of 50% Be and 50% Ga", "family": "dipole layers between amorphous silica and largely crystalline hafnia", "design": {"dopant": "Be", "codopant": "Ga", "share": 50}, "added_cations_1e14_per_cm2": {"Be": 3.63, "Ga": 3.63}, "method": "Learned potentials made this structure. NEP89 quenched the two films, and PET-MAD relaxed them, and then, with every mass set to 25 u, melted the middle of the stack at 5000 K, held it at 3200 K for 4.5 ps, cooled it to 1400 K in 9 ps and then to 100 K, and relaxed it. r²SCAN at 500 eV (PAW, Γ point, dipole correction) then relaxed it for up to 12 steps, towards 0.12 eV/Å. Atoms tagged 0 stayed where the potentials put them, and those tagged 2 moved as one body. The undoped stacks' and crystalline oxides' values were calculated beforehand in the DFT code, with the same PAW files. A threshold shift is the vacuum step of a blank, which is the same stack with a layer of HfO₂, less this stack's.", "check_against_measurements": "This method missed its check: for six elements, differences between mean shifts were 0.32 V off, where 0.25 was allowed and predicting no change gives 0.44. That supports a large change's direction, and not its size. The other quantities are unchecked. No measured shift was compared for Be. No measured shift was compared for Ga.", "limits": "There is no silicon channel, gate metal or fixed charge, and the layer was put at the interface by hand. The potentials have no explicit long-range electrostatics. PET-MAD's energies favour large dipoles more than r²SCAN's do, so it probably exaggerates differences between layers. The slab's free faces can set its gap. The melt's height is fixed by an assumed volume for each oxide, which the added thickness mostly repeats.", "note": "This is one small glass. Its step scatters from glass to glass by 0.6 to 1.2 V, depending on the layer, so only the mean of many is a prediction. A state's shares are as the DFT code divides it among the atoms, and another division would give other shares.", "zero_of_the_shifts": "The blank only adds HfO₂ to HfO₂, which should shift nothing, yet its vacuum step lies 0.26 ± 0.05 V from that of the stack with no layer, for an unknown cause. So the zero of these shifts is unsure by about that much, and those from the blank were mostly more negative than the measured ones.", "threshold_shift_of_all_cells_V": {"mean": 0.03, "standard_error": 0.076, "cells": 126, "mean_from_the_stack_with_no_layer": 0.293}, "r2SCAN": {"vacuum_step_hafnia_less_silica_eV": -0.433, "slab_gap_eV": 3.679, "highest_filled_state_shares": {"O": 0.94, "Si": 0.0, "Hf": 0.03, "Ga": 0.02, "Be": 0.01}, "lowest_empty_state_shares": {"O": 0.57, "Si": 0.1, "Hf": 0.04, "Ga": 0.29, "Be": 0.01}, "threshold_shift_V": -1.116, "largest_force_left_eV_per_angstrom": 0.086, "dopants": {"Be": {"effective_coordination_number": 3.02, "oxygen_bond_angstrom": 1.564, "share_of_its_oxygens_on_Si": 0.45, "share_of_its_oxygens_on_Hf": 0.55}, "Ga": {"effective_coordination_number": 3.79, "oxygen_bond_angstrom": 1.853, "share_of_its_oxygens_on_Si": 0.38, "share_of_its_oxygens_on_Hf": 0.69}}, "Si_O_Si_bridges": 42, "oxygens_on_one_Si": 12, "O_O_bonds": 0}, "structure_from_the_learned_potentials": {"cell_angstrom": [10.5, 10.5, 28.0], "elements": "O O Si O O O O O O O Si O O O Si Si O O Si Si O O Si Si O O Si O Si Si O Si Si Si Si Si O Si Si O Si O Si O O O O O Si O O O O O O Si O O O O O O O Si O O Si O O O O O Hf O O Hf O O O O O Hf Hf Hf O Hf O O O O Hf O O O Hf O O Hf Hf O O O O O O O Hf O O O Hf Hf Hf O O O O O O O O Hf O O O Hf Hf Hf O Hf O Hf O O Hf O O O O Hf Hf Hf O O O Ga Be O O O O O Be Ga Be O O Be Ga O Ga O", "tags": "010111010010110100001001011111000111000000000101000011110111110111111000211212212211112222212211112211211212211121122121221121121222211211221221111111111111111111", "positions_angstrom": [[8.918, 8.432, 8.258], [3.742, 9.884, 12.466], [9.775, 1.052, 7.024], [7.854, 10.079, 10.03], [9.955, 8.476, 10.566], [5.524, 0.537, 10.877], [4.837, 8.443, 7.856], [2.221, 6.907, 10.721], [6.283, 1.078, 8.472], [0.777, 1.049, 6.436], [6.158, 7.093, 10.945], [5.702, 6.305, 5.427], [0.618, 0.411, 11.1], [5.074, 6.535, 9.845], [7.134, 6.383, 6.299], [0.173, 10.404, 12.588], [3.78, 4.45, 5.172], [2.109, 9.531, 5.312], [1.842, 8.138, 6.153], [5.511, 2.351, 7.826], [8.824, 8.218, 14.961], [2.535, 3.349, 7.126], [4.111, 5.93, 5.823], [8.642, 3.335, 10.264], [6.579, 3.515, 7.603], [0.829, 8.918, 12.87], [0.396, 1.454, 9.873], [1.966, 5.884, 14.283], [7.844, 0.288, 13.717], [8.566, 8.625, 9.799], [4.159, 5.885, 7.447], [8.142, 3.76, 7.325], [2.794, 3.078, 8.695], [0.884, 2.531, 14.178], [2.083, 5.284, 10.821], [9.974, 4.715, 12.393], [8.94, 2.442, 6.724], [2.239, 0.499, 6.01], [9.228, 8.556, 6.667], [8.087, 7.658, 5.898], [5.133, 6.892, 8.29], [8.111, 5.044, 6.3], [3.501, 2.99, 5.861], [4.367, 2.756, 8.894], [4.866, 2.257, 6.352], [10.091, 2.686, 10.536], [2.849, 6.98, 5.504], [4.337, 5.115, 14.278], [3.508, 9.333, 8.185], [3.264, 0.193, 7.291], [6.653, 6.576, 7.842], [2.259, 8.384, 7.722], [7.592, 7.441, 10.282], [0.509, 5.082, 11.216], [2.982, 4.711, 12.033], [4.546, 9.76, 11.097], [0.204, 7.961, 6.21], [2.421, 4.459, 9.489], [7.486, 2.244, 10.385], [6.348, 6.055, 12.111], [5.519, 8.504, 11.365], [0.823, 0.925, 13.736], [8.663, 4.085, 8.836], [6.824, 0.816, 9.976], [3.549, 9.634, 9.783], [8.513, 4.373, 11.592], [2.908, 4.689, 13.646], [1.835, 1.914, 9.305], [10.373, 3.405, 13.258], [9.102, 10.183, 6.415], [2.8, 1.732, 5.079], [9.939, 0.973, 8.644], [10.312, 8.029, 22.494], [0.307, 7.853, 18.404], [6.717, 1.571, 18.398], [6.812, 2.781, 22.497], [7.692, 8.158, 17.758], [1.565, 4.074, 22.869], [3.312, 1.306, 21.107], [3.129, 7.072, 17.644], [10.31, 9.281, 20.911], [3.312, 2.78, 22.495], [3.229, 4.576, 18.438], [10.446, 7.118, 14.789], [3.051, 9.856, 17.52], [7.041, 8.341, 15.755], [8.562, 1.636, 22.921], [3.312, 6.557, 21.109], [6.813, 6.556, 21.109], [8.561, 9.324, 22.869], [8.562, 5.444, 21.396], [8.615, 10.377, 19.25], [10.313, 6.558, 21.105], [1.561, 1.634, 22.919], [10.417, 9.688, 18.678], [7.199, 1.599, 13.086], [10.004, 6.092, 16.309], [0.031, 5.792, 18.213], [3.312, 8.03, 22.496], [5.062, 1.634, 22.92], [1.584, 0.172, 19.326], [3.517, 0.268, 14.976], [10.312, 1.307, 21.108], [6.16, 2.507, 15.428], [6.611, 9.688, 14.014], [5.063, 6.884, 22.921], [3.38, 6.674, 15.686], [6.811, 9.28, 20.912], [10.311, 4.031, 20.914], [4.762, 10.452, 19.286], [6.723, 9.839, 18.695], [8.086, 3.191, 18.538], [6.814, 8.029, 22.496], [0.194, 0.037, 16.785], [6.385, 10.066, 16.686], [5.058, 4.075, 22.869], [8.559, 4.076, 22.871], [3.233, 2.624, 18.258], [6.812, 1.307, 21.109], [9.988, 3.776, 18.033], [8.564, 6.884, 22.921], [5.062, 0.194, 21.396], [5.486, 8.039, 18.805], [1.589, 4.668, 17.07], [3.312, 4.03, 20.911], [5.888, 4.537, 15.629], [6.715, 6.301, 18.35], [1.561, 0.194, 21.393], [6.508, 6.436, 16.238], [5.062, 5.444, 21.396], [5.061, 9.324, 22.869], [8.561, 0.195, 21.396], [6.812, 4.029, 20.913], [6.911, 4.309, 17.455], [3.61, 8.472, 18.915], [1.56, 9.325, 22.867], [4.228, 4.988, 16.689], [8.478, 5.563, 19.155], [3.312, 9.279, 20.912], [10.312, 2.78, 22.497], [1.993, 10.02, 15.856], [1.561, 5.444, 21.396], [1.561, 6.884, 22.921], [7.006, 4.229, 13.877], [2.35, 3.209, 14.071], [0.938, 7.961, 11.312], [0.549, 3.547, 16.906], [5.055, 5.433, 19.242], [4.714, 8.072, 15.06], [9.726, 6.018, 13.267], [1.732, 8.118, 15.459], [8.714, 1.977, 17.095], [9.715, 1.235, 16.158], [4.653, 9.685, 14.048], [7.192, 4.946, 12.558], [0.383, 2.455, 15.725], [8.499, 0.642, 15.166], [6.835, 2.699, 14.002], [7.048, 1.314, 16.517], [9.072, 10.307, 12.751], [3.244, 0.947, 18.748], [1.666, 5.498, 19.373]]}, "structure_after_r2SCAN": {"cell_angstrom": [10.5, 10.5, 28.0], "elements": "O O Si O O O O O O O Si O O O Si Si O O Si Si O O Si Si O O Si O Si Si O Si Si Si Si Si O Si Si O Si O Si O O O O O Si O O O O O O Si O O O O O O O Si O O Si O O O O O Hf O O Hf O O O O O Hf Hf Hf O Hf O O O O Hf O O O Hf O O Hf Hf O O O O O O O Hf O O O Hf Hf Hf O O O O O O O O Hf O O O Hf Hf Hf O Hf O Hf O O Hf O O O O Hf Hf Hf O O O Ga Be O O O O O Be Ga Be O O Be Ga O Ga O", "tags": "010111010010110100001001011111000111000000000101000011110111110111111000211212212211112222212211112211211212211121122121221121121222211211221221111111111111111111", "positions_angstrom": [[8.918, 8.432, 8.258], [3.708, 9.943, 12.468], [9.775, 1.052, 7.024], [7.843, 10.1, 10.018], [9.898, 8.479, 10.604], [5.515, 0.561, 10.884], [4.837, 8.443, 7.856], [2.133, 6.957, 10.666], [6.283, 1.078, 8.472], [0.777, 1.049, 6.436], [6.115, 7.127, 10.942], [5.702, 6.305, 5.427], [0.608, 0.426, 11.096], [5.042, 6.546, 9.842], [7.134, 6.383, 6.299], [0.136, 10.497, 12.606], [3.78, 4.45, 5.172], [2.109, 9.531, 5.312], [1.842, 8.138, 6.153], [5.511, 2.351, 7.826], [8.808, 8.341, 14.967], [2.535, 3.349, 7.126], [4.111, 5.93, 5.823], [8.635, 3.355, 10.279], [6.579, 3.515, 7.603], [0.767, 8.998, 12.894], [0.388, 1.47, 9.873], [1.933, 6.012, 14.251], [7.816, 0.428, 13.744], [8.538, 8.638, 9.796], [4.159, 5.885, 7.447], [8.142, 3.76, 7.325], [2.794, 3.078, 8.695], [0.858, 2.643, 14.185], [2.066, 5.331, 10.804], [9.949, 4.793, 12.397], [8.94, 2.442, 6.724], [2.239, 0.499, 6.01], [9.228, 8.556, 6.667], [8.087, 7.658, 5.898], [5.133, 6.892, 8.29], [8.111, 5.044, 6.3], [3.501, 2.99, 5.861], [4.367, 2.756, 8.894], [4.866, 2.257, 6.352], [10.081, 2.699, 10.542], [2.849, 6.98, 5.504], [4.301, 5.218, 14.315], [3.508, 9.333, 8.185], [3.264, 0.193, 7.291], [6.653, 6.576, 7.842], [2.259, 8.384, 7.722], [7.531, 7.475, 10.246], [0.506, 5.079, 11.222], [3.001, 4.844, 12.026], [4.519, 9.797, 11.108], [0.204, 7.961, 6.21], [2.418, 4.46, 9.495], [7.48, 2.261, 10.39], [6.328, 6.094, 12.102], [5.471, 8.527, 11.371], [0.789, 1.041, 13.729], [8.663, 4.085, 8.836], [6.814, 0.835, 9.985], [3.544, 9.656, 9.776], [8.499, 4.422, 11.582], [2.888, 4.818, 13.639], [1.828, 1.921, 9.299], [10.304, 3.496, 13.292], [9.102, 10.183, 6.415], [2.8, 1.732, 5.079], [9.939, 0.973, 8.644], [10.306, 8.214, 22.52], [0.282, 8.023, 18.426], [6.721, 1.741, 18.422], [6.805, 2.966, 22.522], [7.678, 8.338, 17.783], [1.558, 4.259, 22.894], [3.305, 1.491, 21.133], [3.124, 7.232, 17.671], [10.304, 9.466, 20.936], [3.305, 2.965, 22.52], [3.235, 4.742, 18.476], [10.418, 7.231, 14.781], [3.039, 10.0, 17.545], [7.036, 8.502, 15.786], [8.556, 1.82, 22.947], [3.305, 6.742, 21.135], [6.806, 6.741, 21.134], [8.554, 9.509, 22.894], [8.556, 5.629, 21.422], [8.609, 10.56, 19.274], [10.306, 6.743, 21.131], [1.554, 1.818, 22.945], [10.401, 9.856, 18.721], [7.172, 1.748, 13.128], [9.999, 6.234, 16.319], [0.03, 5.957, 18.236], [3.306, 8.215, 22.522], [5.055, 1.819, 22.946], [1.572, 0.35, 19.345], [3.448, 0.375, 14.964], [10.305, 1.492, 21.134], [6.143, 2.664, 15.472], [6.581, 9.824, 14.033], [5.056, 7.069, 22.946], [3.332, 6.789, 15.716], [6.804, 9.464, 20.938], [10.304, 4.216, 20.94], [4.75, 10.632, 19.302], [6.717, 10.02, 18.725], [8.102, 3.354, 18.554], [6.807, 8.214, 22.521], [0.18, 0.192, 16.811], [6.359, 10.232, 16.71], [5.051, 4.26, 22.895], [8.552, 4.261, 22.896], [3.216, 2.79, 18.281], [6.806, 1.492, 21.135], [10.0, 3.934, 18.043], [8.558, 7.068, 22.947], [5.055, 0.378, 21.422], [5.483, 8.213, 18.843], [1.605, 4.852, 17.07], [3.305, 4.215, 20.936], [5.895, 4.694, 15.672], [6.713, 6.476, 18.378], [1.554, 0.379, 21.419], [6.519, 6.602, 16.263], [5.055, 5.629, 21.422], [5.055, 9.509, 22.895], [8.554, 0.38, 21.421], [6.805, 4.214, 20.938], [6.914, 4.476, 17.49], [3.609, 8.621, 18.949], [1.553, 9.51, 22.892], [4.249, 5.159, 16.73], [8.486, 5.75, 19.176], [3.306, 9.464, 20.937], [10.306, 2.965, 22.522], [1.96, 10.128, 15.901], [1.554, 5.629, 21.422], [1.554, 7.069, 22.947], [7.024, 4.366, 13.919], [2.311, 3.332, 14.026], [0.903, 8.022, 11.35], [0.562, 3.722, 16.909], [5.046, 5.615, 19.271], [4.665, 8.193, 15.094], [9.707, 6.125, 13.23], [1.678, 8.232, 15.492], [8.708, 2.148, 17.094], [9.704, 1.375, 16.185], [4.609, 9.795, 14.07], [7.197, 5.018, 12.572], [0.394, 2.6, 15.743], [8.491, 0.758, 15.188], [6.815, 2.846, 14.055], [7.037, 1.472, 16.549], [9.034, 10.445, 12.754], [3.23, 1.108, 18.761], [1.663, 5.671, 19.391]]}, "run_times": ["melt and quench of 2 cells with the learned potential PET-MAD, 64 runs (162 atoms): 2,162 to 5,181 s each on 4 vCPUs (AMD EPYC, Intel Xeon).", "r²SCAN relaxation, 127 runs (162 atoms): 99 to 544 s each on 16 vCPUs (AMD EPYC, Intel Xeon).", "HSE06 single point, 4 runs (162 atoms): 390 to 727 s each on 16 vCPUs (AMD EPYC, Intel Xeon)."]}